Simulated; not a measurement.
{"formula": "Tl3CrSe4", "space_group": "I-43m", "property": "magnetic ground state among collinear orders", "method": {"name": "r²SCAN+rVV10", "program": "dft", "known_error": "On metals of V to Ni other than oxides and halides in our tests, it told rightly whether a magnet has a net moment or is an antiferromagnet in 82 of 96, made strong magnets' net moments 14% too large on average, and gave moments to 13 of 22 that have no magnetic order. Its competing phases and elements may have used any of our builds. Put on one zero, their energies agreed within 0.13 meV per atom in nine of ten, but about one magnetic run in fifty ended in another state."}, "notes": ["The moments are spins alone, and a site's is that within a sphere whose radius is about 0.4 of its atom's shortest bond.", "The values with spin–orbit coupling rest on a further run, with no atom moved and the spins started along c. All the others leave it out.", "The polarisation is averaged over about 0.1 eV.", "Without a U, r²SCAN+rVV10 can turn an insulating sulfide or selenide with moments into a metal, as r²SCAN did GaV₄S₈ in our tests, though most such metals had no gap in HSE06 either.", "r²SCAN+rVV10 can give a metal moments that are too large, or that the real one lacks, and can choose the wrong order."], "caution": "Some of these results are doubtful; see the notes after them.", "structure": {"cell": {"a": 7.663}, "sites": [["Tl", "6b", 0, 0.5, 0.5], ["Cr", "2a", 0, 0, 0], ["Se", "8c", 0.1708, 0.1708, 0.1708]], "relaxed_in": "r²SCAN+rVV10", "starting_structure": "a calculated one, made by putting other elements into a structure from the Materials Project or the Crystallography Open Database and relaxing it with the learned potential PET-OMat"}, "values": {"magnetic_order": "ferromagnetic", "kind_of_order_is_decided_in_this_method": false, "net_moment_μB_per_formula_unit": 1.0, "magnetisation_T": 0.052, "site_moments_μB": {"Cr": 1.57, "Se": -0.1}, "spin_polarisation_at_fermi_level_percent": 100, "whole_band_gap_of_the_insulating_spin_eV": 1.97, "with_spin_orbit": {"sizes_of_spin_moments_μB": {"Cr": 1.58}, "net_spin_moment_μB_per_formula_unit": 1.0}, "without_it_on_the_same_k_points": {"sizes_of_spin_moments_μB": {"Cr": 1.57}, "net_spin_moment_μB_per_formula_unit": 1.0}, "list_of_orders": [{"order": "spins opposed in all of the Cr–Cr pairs at 6.64 Å", "energy_meV_per_magnetic_atom": -3.8}, {"order": "parallel spins", "energy_meV_per_magnetic_atom": 0}, {"order": "spins opposed in 3/4 of the Cr–Cr pairs at 6.64 Å", "energy_meV_per_magnetic_atom": 28}, {"order": "spins opposed in half of the Cr–Cr pairs at 6.64 Å", "energy_meV_per_magnetic_atom": 95}]}, "ground_state": {"method": "r²SCAN+rVV10", "program": "dft", "energy_above_hull_meV_per_atom": 90}, "notes_on_the_results": {"notes": ["By their coarse meshes of k-points, the list's energies can be several meV off.", "The magnetic order is undecided, since the lowest states are too close to rank with confidence. One of them has opposed spins and no net moment, and the values are for another.", "This is the lowest state found from eight collinear starts. The list's distances and energies, per Cr, are from rougher runs with fewer k-points, on the structure relaxed from parallel spins. With the full k-points, and relaxed only where that promised a gain, the best other state lies 0.5 meV per Cr higher. The list leaves out the state without moments, which lies at +502.", "It is a half-metal, with its gap in the minority spin."]}}